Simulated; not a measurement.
{"guest": "As", "face": "Al₃Ti(110)", "about": "As in place of Ti, from the face inwards. That bears on whether it gathers at the face of a growing film of Al3Ti, or is buried in it. The face was cut from the crystal with a = 3.83, c = 8.61 Å, with Al outermost.", "method": "Plane-wave PAW DFT in VASP 6.6.1, with its usual datasets at 450 eV. rev-vdW-DF2 made the structures, from the proposals of the learned potential PET-MAD. RPBE, BEEF-vdW and r²SCAN+rVV10 are single points on those, with all lengths scaled to each one's own lattice. The face is an ideal one, in a small cell with no other defect, and energies are electronic unless they say otherwise. The slab is Al42Ti12, 10.8 Å thick with its lowest 18 atoms held, in a cell of 0.70 nm² by 24.3 Å. Its k-mesh is 3×3 for structures and 4×4 shifted for energies, which are extrapolated from a Gaussian smearing of 0.2 eV, and have a dipole correction. The slab's runs have no spin, and each state was tested for a magnet from one start in rev-vdW-DF2. Against rev-vdW-DF2's, lengths are +1.0% in RPBE, +0.1% in BEEF-vdW, -0.4% in r²SCAN+rVV10. The guest is counted from AsH3 less 3/2 H2, in the gas, and the atom that it replaces from solid Ti, which needn't be in equilibrium with this compound.", "search": "One Ti atom was replaced in each of 2 of its planes. At each site, PET-MAD relaxed 32 starts up to 1.5 Å off the site, and DFT the lowest one or two that stayed within 2.4 Å of it and left the other atoms on theirs. Any structure in which whole planes of the film had slid was set aside, even if lower, since these values are for the unfaulted film. The guest may be lower between the atoms, on top of the face, or where a neighbour has filled the site, none of which is sought here, and nor is any barrier.", "known_errors": ["Our check against measurements, mostly quoted ones, had only lone atoms in pure metals, with no halogen and only two on a lattice site. It added the interstitials' zero-point energies. For the deepest H's energy against the enthalpy of solution in the bulk, in 14 cases (H), rev-vdW-DF2 was off by a mean 0.11 eV (24% of their mean size), and by 21% in the changes between them, which met our mark. The first figure is 42% in RPBE, 52% in BEEF-vdW and 23% in r²SCAN+rVV10. For the face's state against the deepest, beside the enthalpy of segregation, in 15 cases (C, S, Si and H), rev-vdW-DF2 was off by a mean 0.29 eV (23% of their mean size), and by 56% in the changes between them, which missed our mark. The first figure is 25% in RPBE, 25% in BEEF-vdW and 30% in r²SCAN+rVV10. Those on a lattice site were off by 0.70 eV (50%) and 0.75 eV (79%), against measurements that we had marked beforehand as weak.", "In random samples, the differences between a case's states and tops moved by a mean 0.01 eV (1% of their mean size) and at most 0.10 eV, in 174 cases, with two more k-points each way in rev-vdW-DF2. Lone atoms' formation energies then moved by a mean 0.01 eV (1% of their mean size) and at most 0.14 eV, in 171 cases. The Bader charges' grid wasn't tested.", "Our DFT code, a second code with its own datasets, differed on the energies between states and tops by a mean 0.02 eV (1% of their mean size) and at most 0.14 eV, in 122 cases, and in r²SCAN+rVV10 by a mean 0.02 eV (1% of their mean size) and at most 0.15 eV, in 122 cases. It didn't repeat the formation energies.", "On lattice sites, a larger slab moved those differences in rev-vdW-DF2 by a mean 0.11 eV (13% of their mean size) and at most 0.53 eV, in 18 cases, and the formation energies by a mean 0.09 eV (5% of their mean size) and at most 0.59 eV, in 20 cases.", "Between the atoms, a larger slab moved those differences in rev-vdW-DF2 by a mean 0.08 eV (4% of their mean size) and at most 0.37 eV, in 9 cases, and the formation energies by a mean 0.05 eV (4% of their mean size) and at most 0.20 eV, in 9 cases.", "With three times the starts, on the same potential, 1 of 119 states and 1 of 15 tops were new or over 0.05 eV lower."], "sites": [{"site_under_the_outermost_atoms_Å": 1.3, "the_guest_lies": "beside or over the vacancy, rather than in it", "formation_energy_eV": {"rev-vdW-DF2": 0.8, "RPBE": 1.3, "BEEF-vdW": 1.07, "r²SCAN+rVV10": 1.34, "range": "0.54 eV, 48% of their mean size", "signs": "agree"}, "energy_over_that_at_4.0_Å_eV": {"rev-vdW-DF2": -0.07, "RPBE": -0.11, "BEEF-vdW": -0.15, "r²SCAN+rVV10": -0.1, "range": "0.08 eV, 74% of their mean size", "signs": "agree"}, "in_rev-vdW-DF2": {"move_off_the_site_Å": 1.56, "height_over_the_clean_face's_outermost_atoms_Å": 0.31, "nearest_neighbours_Å": {"Al": [2.72, 2.73, 2.74, 2.75, 2.91, 2.95]}, "bader_charge_e": -1.2, "largest_move_of_a_film_atom_Å": 0.24, "it_and_its_neighbours_Å": "As 0.00 0.00 0.31; Al -0.10 -2.71 0.12; Al -2.31 1.46 0.12; Al 2.34 -1.42 0.12; Al 0.13 2.74 0.12; Al -2.20 -1.16 -1.20; Al 2.24 1.20 -1.20"}}, {"site_under_the_outermost_atoms_Å": 4.0, "the_guest_lies": "beside or over the vacancy, rather than in it", "formation_energy_eV": {"rev-vdW-DF2": 0.87, "RPBE": 1.41, "BEEF-vdW": 1.22, "r²SCAN+rVV10": 1.44, "range": "0.57 eV, 46% of their mean size", "signs": "agree"}, "in_rev-vdW-DF2": {"move_off_the_site_Å": 1.32, "height_over_the_clean_face's_outermost_atoms_Å": -2.71, "nearest_neighbours_Å": {"Al": [2.56, 2.68, 2.68, 2.69, 2.69, 2.92, 2.93], "Ti": [3.02, 3.03]}, "bader_charge_e": -1.52, "largest_move_of_a_film_atom_Å": 0.96, "it_and_its_neighbours_Å": "As 0.00 0.00 -2.71; Al 0.00 0.00 -0.15; Al -0.19 -2.67 -2.57; Al -2.32 1.35 -2.57; Al 2.32 -1.35 -2.57; Al 0.19 2.67 -2.57; Al -2.33 -1.24 -3.96; Al 2.34 1.24 -3.96; Ti -2.30 -1.22 -1.17; Ti 2.30 1.22 -1.17"}}], "run_times": ["rev-vdW-DF2 single points on a crystal at several volumes in VASP, 2 runs (2 to 4 atoms): 539 to 546 s each on 16 vCPUs (AMD EPYC).", "RPBE single points on a crystal at several volumes in VASP, 2 runs (2 to 4 atoms): 60 to 63 s each on 16 vCPUs (AMD EPYC).", "BEEF-vdW single points on a crystal at several volumes in VASP, 2 runs (2 to 4 atoms): 542 to 553 s each on 16 vCPUs (AMD EPYC).", "r²SCAN+rVV10 single points on a crystal at several volumes in VASP, 2 runs (2 to 4 atoms): 160 to 242 s each on 16 vCPUs (AMD EPYC).", "a search with the learned potential PET-MAD, 3 runs (54 atoms): 29 to 93 s each on 16 vCPUs (AMD EPYC).", "rev-vdW-DF2 relaxation of a slab in VASP, with the learned potential PET-MAD choosing the steps, 5 runs (54 atoms): 460 to 1,401 s each on 16 vCPUs (AMD EPYC, Intel Xeon).", "rev-vdW-DF2 single point on a slab in VASP, with Bader's charges by critic2, 3 runs (54 atoms): 383 to 1,061 s each on 16 vCPUs (AMD EPYC, Intel Xeon).", "RPBE, BEEF-vdW and r²SCAN+rVV10 single points on a slab in VASP, 3 runs (54 atoms): 2,036 to 6,178 s each on 16 vCPUs (AMD EPYC, Intel Xeon).", "rev-vdW-DF2 test for spin in VASP, 3 runs (54 atoms): 953 to 1,449 s each on 16 vCPUs (AMD EPYC, Intel Xeon).", "rev-vdW-DF2 relaxation of a molecule, and its single points in four functionals, in VASP, 2 runs (2 to 4 atoms): 132 to 254 s each on 16 vCPUs (AMD EPYC)."]}